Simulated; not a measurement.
{"formula": "Li3Ca2YbPb3", "space_group": "P-6m2", "property": "relaxed structure and formation energy", "method": {"name": "r²SCAN", "program": "our DFT code", "known_error": "On alloys and other crystals with few anions or none in our tests, it missed measured formation enthalpies by 0.05 eV per atom and volumes by 1.5% on average. Its competing phases and elements may have used any of our builds. Put on one zero, their energies agreed within 0.13 meV per atom in nine of ten, but about one magnetic run in fifty ended in another state."}, "notes": ["A learned potential took the relaxation's first steps, and DFT finished it. No distortion of lower symmetry was looked for, except any that an order of spins or orbitals brings, so the crystal may be unstable against one.", "The hull is built from a list of measured and predicted phases of these elements, in the same method. Most of those were relaxed by a learned potential and then loosely by DFT, which in a few left the potential's cell as it was.", "Without spin–orbit coupling, which lowers free atoms of Tl, Pb, Bi and Po, the cohesive energy is too high.", "The states at the Fermi level are averaged over about 0.1 eV.", "A label such as Li1 counts that element's sites, in the structure's order.", "The formation energy is relative to bcc Li, fcc Ca, fcc Yb and fcc Pb.", "Our list of phases has no other structure of this formula, so none was compared.", "r²SCAN binds trivalent Yb too weakly, by about 0.6 eV for each Yb atom beyond its usual error, and divalent YbCl₂ by 0.4, in our tests against measurement. It also puts Yb's filled 4f levels too high, which narrows the gap of a compound of divalent Yb or closes it."], "caution": "Some of these results are doubtful; see the notes after them.", "structure": {"cell": {"a": 4.904, "c": 11.012}, "sites": [["Li", "1a", 0, 0, 0], ["Li", "2h", "1/3", "2/3", 0.3052], ["Ca", "2i", "2/3", "1/3", 0.1657], ["Yb", "1f", "2/3", "1/3", 0.5], ["Pb", "1c", "1/3", "2/3", 0], ["Pb", "2g", 0, 0, 0.351]], "relaxed_in": "r²SCAN", "before_relaxation": {"source": "a calculated one from the Open Quantum Materials Database", "space_group": "P-6m2", "cell": {"a": 4.94, "c": 10.906}, "sites": [["Li", "1a", 0, 0, 0], ["Li", "2h", "1/3", "2/3", 0.3067], ["Ca", "2i", "2/3", "1/3", 0.1675], ["Yb", "1f", "2/3", "1/3", 0.5], ["Pb", "1c", "1/3", "2/3", 0], ["Pb", "2g", 0, 0, 0.3452]]}}, "values": {"formation_energy_eV_per_atom": -0.602, "energy_above_hull_meV_per_atom": 0, "cohesive_energy_eV_per_atom": 2.75, "band_gap_eV": 0.0, "states_at_fermi_level_per_eV_per_atom": 0.58, "unenhanced_sommerfeld_coefficient_mJ_per_K2_per_mol_of_atoms": 1.37, "density_g_per_cm3": 6.49, "volume_Å3_per_atom": 25.48, "magnetic_order": "antiferromagnetic", "kind_of_order_is_decided_in_this_method": true, "net_moment_μB_per_formula_unit": 0.0, "formation_energy_with_spin_orbit_eV_per_atom": -0.628, "band_gap_with_spin_orbit_eV": 0.0, "states_at_fermi_level_with_spin_orbit_per_eV_per_atom": 0.66, "dimensions_of_bonding": 3, "is_polar": false, "nearest_neighbours_Å": {"Li–Pb": 2.83, "Li–Ca": 3.22, "Yb–Pb": 3.27}, "neighbours": {"Li1": "3 Pb at 2.83 Å and 6 Ca at 3.37 Å", "Li2": "4 Pb (3 at 2.88 and 1 at 3.36 Å), 3 Ca at 3.22 Å and 3 Yb at 3.55 Å", "Ca": "6 Li (3 at 3.22 and 3 at 3.37 Å), 6 Pb (3 at 3.37 and 3 at 3.49 Å), 1 Ca at 3.65 Å and 1 Yb at 3.68 Å", "Yb": "6 Pb at 3.27 Å, 6 Li at 3.55 Å and 2 Ca at 3.68 Å", "Pb1": "5 Li (3 at 2.83 and 2 at 3.36 Å) and 6 Ca at 3.37 Å", "Pb2": "3 Li at 2.88 Å, 3 Yb at 3.27 Å, 1 Pb at 3.28 Å and 3 Ca at 3.49 Å"}, "lowest_mixture_of_other_formulas": [{"formula": "LiCaPb", "space_group": "P-6m2", "share_of_atoms": 0.667, "formation_energy_eV_per_atom": -0.597, "structure_is_from": "the Materials Project"}, {"formula": "LiYbPb", "space_group": "P-6m2", "share_of_atoms": 0.333, "formation_energy_eV_per_atom": -0.595, "structure_is_from": "the Materials Project"}], "energy_above_that_mixture_meV_per_atom": -6}, "notes_on_the_results": {"notes": ["The values with spin–orbit coupling rest on a further run, with no atom moved and the spins started along c. All the others leave it out. In our tests on six compounds, our DFT code and VASP differed by 0.01 eV per atom on average in the coupling's effect on the formation energy. The coupling's change in the states at the Fermi level is only rough, above all near a band's edge, since its tetrahedra aren't corrected for the bands' curvature. The states vary steeply with energy near the Fermi level, so their average can be far from the density at that level itself.", "DFT often gives a metal weak moments that the real one lacks, so this one's may not be real.", "Spin–orbit coupling takes its largest spin moment from 0.29 to 0.20 μB."]}, "run_times": {"relaxation_and_ground_state": ["The learned potential PET-MAD, first guess at the structure, which DFT may not use (9 atoms): 10 s on 4 vCPUs (AMD EPYC).", "Our DFT code, r²SCAN single point, 5 runs (spin-polarised): from 88 s (18 atoms, 98 k-points, light settings) to 3.2 min (9 atoms, 500 k-points) on 4 vCPUs (Intel Xeon), summing to 11 min.", "Our DFT code, r²SCAN relaxation (9 atoms, 256 k-points, spin-polarised, 6 steps): 2.7 min on 16 vCPUs (Intel Xeon).", "Our DFT code, r²SCAN single point (9 atoms, 196 k-points, light settings): 8 s on 4 vCPUs (Intel Xeon).", "Our DFT code, r²SCAN single point, 3 runs (18 atoms, spin-polarised): from 30 s (128 k-points, light settings) to 46 s (250 k-points) on 16 vCPUs (Intel Xeon), summing to 1.9 min.", "Our DFT code, r²SCAN single point with band energies (18 atoms, 250 k-points, bands at 116 k-points, spin-polarised): 3.7 min on 16 vCPUs (Intel Xeon).", "Our DFT code, r²SCAN single point with density of states (18 atoms, 54 k-points, 432-point k-mesh for the density of states, spin-polarised): 2.1 min on 16 vCPUs (Intel Xeon).", "Our DFT code, r²SCAN+SOC single point with density of states (18 atoms, 54 k-points, 432-point k-mesh for the density of states): 28 min on 16 vCPUs (Intel Xeon).", "Together these used 11 vCPU-hours."]}}